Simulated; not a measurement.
{"formula": "BaNd2PdO5", "space_group": "P4/mbm", "property": "lattice thermal conductivity", "of": {"temperature_K": 600}, "method": {"name": "the phonons' Boltzmann equation with three-phonon, four-phonon and isotope scattering, and wave-like tunnelling between branches, on forces from r²SCAN", "program": "Our DFT code, phono3py 4.13 and FourPhonon 1.3, with our own scripts for the force constants", "known_error": "In our test of r²SCAN near 300 K on 7 crystals with such strongly damped phonons, it was typically a factor of 1.4 from the measured value, and mostly too low."}, "notes": ["The conductivity is a mean over directions, for the perfect lattice as it is at 0 K, whether or not that survives to this temperature.", "The force constants were fitted to the forces in 66 randomly displaced supercells, with Born charges found by perturbation theory in our DFT code with r²SCAN.", "The strongest bonds set the cubic forces' share, which says little of a loosely held atom.", "The carriers' medians are weighted by the heat that each mode carries, and that of the free path needn't be the product of the other two. These medians follow whichever modes still carry the heat, so more scattering can raise them.", "Branches are counted from the lowest at each wavevector.", "The phonons' mesh has 441 wavevectors, and a listed mode's share of the heat is that of all its equivalent wavevectors together. The modes nearest Γ also stand for the longer waves that the mesh misses, so their shares, and those of the lowest frequencies, depend on the mesh. The four-phonon rates are sampled at random, so the lifetime and share of a mode that is scattered mostly that way can be far off.", "Tunnelling between branches is in the conductivity, and is left out of the shares of the heat and of the medians.", "The 4f levels of Nd, which scatter phonons and hold heat in a real crystal, are left out.", "Wavevectors q are in the reciprocal axes of the conventional cell.", "Our tests of these vibrations against measurement had no crystal with a partly filled 4f shell in the core.", "The remaining notes are on the crystal's structure and ground state.", "Nd is calculated as trivalent, with its 4f electrons held in the core, so their moment and levels are left out. Its PAW file is pslibrary's, regenerated with an added f projector that was set by agreement with VASP.", "The gap in r²SCAN is usually too narrow, but the 4f levels that are left out, above all Pr's and Tb's, can really lie inside a wide gap, and make the real one narrower still."], "caution": "Some of these results are doubtful; see the notes after them.", "structure": {"cell": {"a": 6.763, "c": 5.92}, "sites": [["Ba", "2a", 0, 0, 0], ["Nd", "4h", 0.1725, 0.6725, 0.5], ["Pd", "2d", 0, 0.5, 0], ["O", "2b", 0, 0, 0.5], ["O", "8k", 0.3594, 0.8594, 0.25]], "relaxed_in": "r²SCAN", "starting_structure": "a measured one from the Crystallography Open Database"}, "values": {"conductivity_W_per_m_K": 1.7, "conductivity_by_axis_W_per_m_K": {"a": 1.7, "b": 1.7, "c": 1.8}, "isotopically_pure_conductivity_W_per_m_K": 1.8, "conductivity_in_100_nm_grains_W_per_m_K": 1.6, "conductivity_by_axis_within_one_100_nm_grain_W_per_m_K": {"a": 1.6, "b": 1.6, "c": 1.7}, "frequency_below_which_heat_is_carried_in_100_nm_grains_cm-1": {"50%": 78, "90%": 377}, "percent_of_heat_by_the_lowest_three_branches_in_100_nm_grains": 49, "lattice_thermal_diffusivity_mm2_per_s": 0.67, "isochoric_heat_capacity_MJ_per_m3_K": 2.62, "heat_carriers": {"median_free_path_nm": 4.6, "median_speed_km_per_s": 2.4, "median_lifetime_ps": 1.9, "percent_of_heat_capacity_that_carries_half_the_heat": 1.4}, "frequency_below_which_heat_is_carried_cm-1": {"50%": 59, "90%": 351}, "percent_of_heat_by_frequency_cm-1": {"0 to 100": 61, "100 to 200": 19, "200 to 300": 8, "300 to 400": 5, "400 to 500": 1, "500 to 600": 1, "over 600": 5}, "percent_of_heat_by_branch": {"1": 15, "2": 21, "3": 19, "4": 1, "5": 1, "6": 1, "7 to 54": 42}, "modes_that_carry_the_most_heat": [{"branch": 3, "at": "q = (1/7, 0, 0)", "equivalent_wavevectors": 4, "frequency_cm-1": 36, "speed_km_per_s": 5.0, "lifetime_ps": 8.6, "percent_of_heat": 4.8}, {"branch": 2, "at": "q = (1/7, 0, 1/9)", "equivalent_wavevectors": 8, "frequency_cm-1": 29, "speed_km_per_s": 2.9, "lifetime_ps": 14, "percent_of_heat": 4.3}, {"branch": 3, "at": "q = (1/7, 0, 1/9)", "equivalent_wavevectors": 8, "frequency_cm-1": 48, "speed_km_per_s": 4.8, "lifetime_ps": 4.9, "percent_of_heat": 4.1}, {"branch": 3, "at": "q = (0, 0, 1/9)", "equivalent_wavevectors": 2, "frequency_cm-1": 35, "speed_km_per_s": 5.5, "lifetime_ps": 13, "percent_of_heat": 3.8}, {"branch": 2, "at": "q = (1/7, 0, 0)", "equivalent_wavevectors": 4, "frequency_cm-1": 22, "speed_km_per_s": 3.1, "lifetime_ps": 17, "percent_of_heat": 3.6}, {"branch": 1, "at": "q = (1/7, 0, 1/9)", "equivalent_wavevectors": 8, "frequency_cm-1": 27, "speed_km_per_s": 2.8, "lifetime_ps": 7.6, "percent_of_heat": 2.1}, {"branch": 2, "at": "q = (1/7, 1/7, 1/9)", "equivalent_wavevectors": 8, "frequency_cm-1": 35, "speed_km_per_s": 2.8, "lifetime_ps": 8.1, "percent_of_heat": 2.1}, {"branch": 3, "at": "q = (1/7, 1/7, 1/9)", "equivalent_wavevectors": 8, "frequency_cm-1": 59, "speed_km_per_s": 4.4, "lifetime_ps": 3.2, "percent_of_heat": 2.0}], "heat_capacity_weighted_anharmonic_linewidth_percent_of_frequency": 6.4, "cubic_forces_at_classical_thermal_displacements_percent_of_harmonic": 22, "four_phonon_percent_of_heat_carrying_phonons_scattering": 18, "tunnelling_percent_of_conductivity": 31}, "ground_state": {"method": "r²SCAN", "program": "our DFT code", "energy_above_hull_meV_per_atom": 0, "magnetic_order_without_4f_moments": "none"}, "notes_on_the_results": {"notes": ["The conductivity would be 18% higher without four-phonon scattering, and unchanged in the relaxation-time approximation.", "Our own correction for the longest sound waves, which phono3py's mesh samples poorly, gives 9% of the conductivity.", "The grains' walls are taken to scatter every phonon. The conductivity in grains includes 0.54 W/(m K) of tunnelling, which was calculated again with the walls' scattering added to the modes' widths. The values by axis within one grain include tunnelling.", "Tunnelling isn't calculated again for the mean values without four-phonon scattering and with one isotope of each element, but is held at 0.54 W/(m K).", "By the fitted force constants, the lowest optical mode at Γ is 81 cm⁻¹, moving the atoms mostly along c, with 99% of its kinetic energy on Ba; and the lowest mode of the waves that double the cell, at X, is 59 cm⁻¹, moving the atoms mostly along c, with 52% of its kinetic energy on Ba and 34% on Nd. A mode can be low because its atoms are heavy, so these shares needn't show which atom is held most loosely.", "At 600 K its phonons are strongly damped. Heat then also shifts their frequencies, which is left out, and can change the value by a third or more.", "A separate calculation of its harmonic spectrum, by frozen waves, found no imaginary mode at its own wavevectors."]}, "run_times": {"this_property": ["Drawing of randomly displaced supercells: 2 s on 4 vCPUs (AMD EPYC).", "Our DFT code, r²SCAN single point, 64 runs: from 8 s (54 atoms, 2×2×2 k-mesh) to 33 s (90 atoms, 2×2×2 k-mesh) on 16 vCPUs (AMD EPYC), summing to 17 min.", "Our DFT code, r²SCAN single point, 6 runs (54 atoms, 4 k-points): 17 to 27 s each on 4 vCPUs (AMD EPYC), summing to 2.1 min.", "Our DFT code, r²SCAN DFPT permittivity and Born charges with their ground state (18 atoms, 48 k-points, 96-point k-mesh for the field's response in a reduced basis): 1.8 min on 16 vCPUs (AMD EPYC).", "phono3py and FourPhonon, phonon Boltzmann transport with three-phonon scattering and randomly sampled four-phonon processes, after a fit of force constants to given forces (18 atoms, 441 three-phonon q-points): 2.8 min on 16 vCPUs (Intel Xeon).", "Together these used 5.8 vCPU-hours."]}}